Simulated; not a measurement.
{"formula": "Ca2ScRhO6", "space_group": "P2_1/c", "property": "magnetic ground state among collinear orders", "method": {"name": "r²SCAN", "program": "dft", "known_error": "On oxides and halides that come out as metals without a U in our tests, it told rightly whether a magnet has a net moment or is an antiferromagnet in 25 of 44, and gave moments to 32 of 38 that have no magnetic order. Its competing phases and elements may have used any of our builds. Put on one zero, their energies agreed within 0.13 meV per atom in nine of ten, but about one magnetic run in fifty ended in another state."}, "notes": ["The moments are spins alone, and a site's is that within a sphere whose radius is about 0.4 of its atom's shortest bond. That holds only a third to three quarters of a 4d or 5d ion's spin.", "A label such as O1 counts that element's sites, in the structure's order.", "Without a U, r²SCAN can turn an insulating oxide or halide with moments into a metal.", "r²SCAN can give a metal moments that are too large, or that the real one lacks, and can choose the wrong order."], "caution": "Some of these results are doubtful; see the notes after them.", "values": {"magnetic_order": "ferromagnetic", "kind_of_order_is_decided_in_this_method": true, "net_moment_μB_per_formula_unit": 2.0, "magnetisation_T": 0.2, "site_moments_μB": {"Rh": 0.91, "O1": 0.13, "O2": 0.14, "O3": 0.14}, "spin_polarisation_at_fermi_level_percent": -100, "whole_band_gap_of_the_insulating_spin_eV": 2.62, "list_of_orders": [{"order": "parallel spins", "energy_meV_per_magnetic_atom": 0}, {"order": "spins opposed in half of the Rh–Rh pairs at 5.43 Å, none at 5.49 Å and none at 5.59 Å", "energy_meV_per_magnetic_atom": 18.3}, {"order": "spins opposed in none of the Rh–Rh pairs at 5.43 Å, half at 5.49 Å and none at 5.59 Å", "energy_meV_per_magnetic_atom": 33}, {"order": "spins opposed in all of the Rh–Rh pairs at 5.43 Å, none at 5.49 Å and none at 5.59 Å", "energy_meV_per_magnetic_atom": 41}]}, "structure": {"cell": {"a": 5.427, "b": 5.593, "c": 9.44, "beta": 124.74}, "sites": [["Ca", "4e", 0.2632, 0.0546, 0.7498], ["Sc", "2a", 0, 0, 0], ["Rh", "2d", 0.5, 0, 0.5], ["O", "4e", 0.1657, 0.0282, 0.2581], ["O", "4e", 0.2572, 0.6966, 0.0472], ["O", "4e", 0.3572, 0.2118, 0.0498]], "relaxed_in": "r²SCAN", "starting_structure": "a calculated one from the Alexandria database"}, "ground_state": {"method": "r²SCAN", "program": "dft", "energy_above_hull_meV_per_atom": 9}, "notes_on_the_results": {"notes": ["By their coarse meshes of k-points, the list's energies can be several meV off.", "The polarisation is averaged over about 0.1 eV, and is negative since it favours the minority spin.", "This is the lowest state found from ten collinear starts. The list's distances and energies, per Rh, are from rougher runs with fewer k-points, on the structure relaxed from parallel spins. With the two compared states relaxed and with the full k-points, the best other state of short period (spins opposed in all of the pairs at 5.43 Å, none at 5.49 Å and none at 5.59 Å) lies 34 meV per Rh higher. An order that turns over less often, as with two layers up and two down, or unevenly, as with one spin in four, lies closer to parallel spins, at +17.9 meV per Rh with the full k-points, but isn't counted as the best other state. At least one more order whose period is longer than the shortest in its direction lies closer too, and isn't counted either. The list leaves out further states, from +48 up.", "It is a half-metal, with its gap in the majority spin.", "The ground state leaves out spin–orbit coupling, which is strong on Rh, and can change or remove the moments, and with them the order and any gap."]}}